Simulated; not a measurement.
{"material": "amorphous AlGaO₃ on GaAs", "family": "amorphous insulators on silicon, germanium and other cubic channels", "design": {"channel": "GaAs", "host": "Al", "guest": "Ga", "share": 0.5, "nitrogen": 0}, "what": "one periodic stack of amorphous AlGaO₃ and GaAs(001), with two interfaces", "formula": "Al31Ga79As40O105", "method": "A stack is periodic, with two abrupt interfaces on GaAs(001), and has no native oxide, interlayer, hydrogen or fixed charge. Both of the channel's faces end in Ga. The insulator has just enough extra anions to take the electrons of the faces' cut bonds. The insulator was melted and quenched between the faces by the learned potential PET-MAD, with every mass set to 25 u, under restraints that keep the channel whole, its back bonds free of anions, the anions apart and the film unpolarised. Then r²SCAN relaxed it for up to about eight steps at one k-point, with the channel's inner planes held, and lined up the two sides by the potentials at their atoms. The insulator's edges are medians over 6 cells of the glass alone, which PET-MAD quenched and r²SCAN relaxed. They are from PBE0 with 1/ε∞ of exact exchange, in one snapshot of PET-MAD's zero-point and 300 K vibrations. The channel's edges are HSE06's at r²SCAN's lattice, with the valence edge raised as spin–orbit coupling raises r²SCAN's. The code is our DFT code, but for the channel's lattice and spin–orbit shift and the glass's ε∞, which are VASP's.", "check_against_measurements": {"summary": "This method failed its check, against internal photoemission from one group on 12 channels and photoemission from seven groups on silicon. Between channels, a change in the insulator's conduction edge over the channel's valence edge was 0.68 eV off (root mean square), where 0.5 was allowed and predicting no change gives 0.70. A change of insulator was 0.69 eV off for electrons, against 0.64, and 0.87 for holes, against 0.92. Without silica, both were about twice as far off as predicting no change. Against internal photoemission, the conduction edges of insulators other than silica lay 0.5 eV too low on silicon, on average, and 0.5 eV too high on germanium. Barriers for holes were 0.7 eV too high on average, and Al₂O₃'s and HfO₂'s on silicon 0.9 to 2.3 eV too high. Nine of the alloy channels weren't compared, SiGe among them. The channel's gap, which the barrier for electrons subtracts, is unchecked, as are the density, the permittivity and the bonds.", "properties": {}}, "caveats": ["The potential feels no long-range field, and it sets where the ions near the interface end up, and so the interface's dipole. Melting eight pairs again in r²SCAN moved their mean barriers by up to 0.7 eV, and the standard errors leave that out.", "A stack has a gap if r²SCAN gives it over 0.3 eV at its one k-point. The others are averaged in, and the mean is unsound if they are the majority.", "By our own rule, a cell is partly crystallised if its cations' strongest Bragg peak is over half a perfect crystal's. Glassy ones have 0.15 to 0.4 of it, and some lie between.", "The hybrid's gaps of these glasses can miss those of real films by about 2 eV either way. Silica's is 9.9 eV against a measured 8.9 (Afanas'ev and Stesmans, 2000)."], "against_photoemission": "This very pair wasn't compared. In the check's Al₂O₃ on GaAs, the insulator's conduction edge over the channel's valence edge is 0.12 eV below one group's measured value, and the barrier for holes is 1.19 eV above what follows from that group's gap of the insulator. In the check's AlLaO₃ on GaAs, the insulator's conduction edge over the channel's valence edge is 0.48 eV above one group's measured value, and the barrier for holes is 0.13 eV below what follows from that group's gap of the insulator. This design may miss by another amount.", "this_stack": {"electron_barrier_ev": 0.444, "hole_barrier_ev": 4.153, "r2scan_gap_at_one_k_point_ev": 1.187}, "mean_of_all_stacks": {"electron_barrier_ev": 0.803, "hole_barrier_ev": 3.793, "percent_with_a_gap": 90.0}, "partly_crystallised": false, "strongest_bragg_peak_of_the_cations": 0.251, "mean_atom_of_the_channel_faces": {"bonds_to_insulator_anions": 2.062, "bonds_to_insulator_cations": 0.312, "bonds_along_the_face": 0.0, "share_with_under_four_bonds": 0.0}, "largest_force_left_ev_angstrom": 0.055, "quench_ps": 14.4, "structure_from_learned_potential": {"lattice_angstrom": [[11.336, 0.0, 0.0], [0.0, 11.336, 0.0], [0.0, 0.0, 32.183]], "sites_fractional": [["Ga", 0.031, 0.0177, 0.4469], ["Ga", 0.2376, 0.2425, 0.4384], ["Ga", 0.977, 0.5062, 0.4518], ["Ga", 0.2616, 0.7625, 0.44], ["Ga", 0.4839, 0.9797, 0.437], ["Ga", 0.7783, 0.2744, 0.4413], ["Ga", 0.4742, 0.4495, 0.444], ["Ga", 0.7736, 0.7759, 0.4436], ["As", 0.1178, 0.3876, 0.4012], ["As", 0.3738, 0.1249, 0.3953], ["As", 0.1271, 0.878, 0.3964], ["As", 0.3812, 0.6171, 0.4018], ["As", 0.6278, 0.3716, 0.3986], ["As", 0.884, 0.1264, 0.3991], ["As", 0.626, 0.8673, 0.3962], ["As", 0.8746, 0.6283, 0.3995], ["Ga", 0.0005, 0.2554, 0.3546], ["Ga", 0.2498, 0.0003, 0.3519], ["Ga", 0.0016, 0.7508, 0.3535], ["Ga", 0.2488, 0.5004, 0.3551], ["Ga", 0.5004, 0.2464, 0.3524], ["Ga", 0.7513, 0.0024, 0.3547], ["Ga", 0.502, 0.7439, 0.3536], ["Ga", 0.7507, 0.5045, 0.3535], ["As", 0.125, 0.125, 0.3082], ["As", 0.375, 0.375, 0.3082], ["As", 0.125, 0.625, 0.3082], ["As", 0.375, 0.875, 0.3082], ["As", 0.625, 0.125, 0.3082], ["As", 0.875, 0.375, 0.3082], ["As", 0.625, 0.625, 0.3082], ["As", 0.875, 0.875, 0.3082], ["Ga", 0.0, 0.0, 0.2642], ["Ga", 0.25, 0.25, 0.2642], ["Ga", 0.0, 0.5, 0.2642], ["Ga", 0.25, 0.75, 0.2642], ["Ga", 0.5, 0.0, 0.2642], ["Ga", 0.75, 0.25, 0.2642], ["Ga", 0.5, 0.5, 0.2642], ["Ga", 0.75, 0.75, 0.2642], ["As", 0.125, 0.375, 0.2202], ["As", 0.375, 0.125, 0.2202], ["As", 0.125, 0.875, 0.2202], ["As", 0.375, 0.625, 0.2202], ["As", 0.625, 0.375, 0.2202], ["As", 0.875, 0.125, 0.2202], ["As", 0.625, 0.875, 0.2202], ["As", 0.875, 0.625, 0.2202], ["Ga", 0.0, 0.25, 0.1761], ["Ga", 0.25, 0.0, 0.1761], ["Ga", 0.0, 0.75, 0.1761], ["Ga", 0.25, 0.5, 0.1761], ["Ga", 0.5, 0.25, 0.1761], ["Ga", 0.75, 0.0, 0.1761], ["Ga", 0.5, 0.75, 0.1761], ["Ga", 0.75, 0.5, 0.1761], ["As", 0.125, 0.125, 0.1321], ["As", 0.375, 0.375, 0.1321], ["As", 0.125, 0.625, 0.1321], ["As", 0.375, 0.875, 0.1321], ["As", 0.625, 0.125, 0.1321], ["As", 0.875, 0.375, 0.1321], ["As", 0.625, 0.625, 0.1321], ["As", 0.875, 0.875, 0.1321], ["Ga", 0.9958, 0.0037, 0.0887], ["Ga", 0.2507, 0.2531, 0.0861], ["Ga", 0.0013, 0.501, 0.0886], ["Ga", 0.2605, 0.7418, 0.0875], ["Ga", 0.5032, 0.9953, 0.0888], ["Ga", 0.7502, 0.2519, 0.0868], ["Ga", 0.502, 0.498, 0.0866], ["Ga", 0.7465, 0.7544, 0.0855], ["As", 0.1296, 0.3889, 0.0436], ["As", 0.3852, 0.1212, 0.0454], ["As", 0.1192, 0.8633, 0.0505], ["As", 0.3903, 0.6238, 0.0389], ["As", 0.6216, 0.3717, 0.0407], ["As", 0.8815, 0.1343, 0.0438], ["As", 0.62, 0.8787, 0.039], ["As", 0.8831, 0.6309, 0.0424], ["Ga", 0.9999, 0.2728, 0.0005], ["Ga", 0.2332, 0.0017, 0.0136], ["Ga", 0.0334, 0.7293, 0.9986], ["Ga", 0.2542, 0.5078, 0.9951], ["Ga", 0.5262, 0.2103, 0.997], ["Ga", 0.7513, 0.014, 0.001], ["Ga", 0.5034, 0.7561, 0.9866], ["Ga", 0.7734, 0.4875, 0.0041], ["Ga", 0.8818, 0.409, 0.7681], ["O", 0.6583, 0.5414, 0.7322], ["Ga", 0.2768, 0.9211, 0.5112], ["O", 0.2391, 0.7787, 0.6896], ["Al", 0.051, 0.5119, 0.7059], ["Al", 0.5485, 0.4318, 0.8752], ["O", 0.0383, 0.2767, 0.944], ["O", 0.7927, 0.9755, 0.6966], ["Al", 0.1909, 0.3134, 0.7668], ["O", 0.8484, 0.4239, 0.6327], ["O", 0.9099, 0.3633, 0.469], ["Al", 0.1911, 0.0584, 0.7148], ["O", 0.8652, 0.9217, 0.8868], ["O", 0.6546, 0.3563, 0.9037], ["Ga", 0.7139, 0.0506, 0.8322], ["O", 0.1891, 0.705, 0.4864], ["O", 0.8438, 0.2129, 0.7236], ["Ga", 0.8375, 0.8097, 0.6895], ["Ga", 0.2131, 0.7761, 0.9406], ["Ga", 0.832, 0.0985, 0.5873], ["O", 0.399, 0.8826, 0.7482], ["O", 0.3586, 0.8909, 0.4622], ["O", 0.3149, 0.055, 0.6861], ["O", 0.7242, 0.3485, 0.771], ["Al", 0.4155, 0.0352, 0.6487], ["O", 0.9887, 0.8342, 0.8123], ["O", 0.0567, 0.6571, 0.7336], ["Ga", 0.0558, 0.758, 0.5138], ["Ga", 0.721, 0.4821, 0.6017], ["Al", 0.9406, 0.9146, 0.9329], ["O", 0.0172, 0.065, 0.5828], ["O", 0.0401, 0.7997, 0.946], ["Al", 0.1905, 0.5939, 0.8605], ["O", 0.8619, 0.3694, 0.9797], ["O", 0.0274, 0.0434, 0.9228], ["Ga", 0.1791, 0.0815, 0.94], ["O", 0.6513, 0.1199, 0.9735], ["Ga", 0.9223, 0.081, 0.7035], ["O", 0.0674, 0.0553, 0.6776], ["O", 0.8326, 0.1725, 0.8165], ["O", 0.6312, 0.8493, 0.7411], ["O", 0.6152, 0.3597, 0.5887], ["O", 0.2167, 0.7686, 0.7993], ["O", 0.1507, 0.1312, 0.9934], ["Al", 0.6023, 0.0716, 0.522], ["O", 0.7438, 0.0313, 0.5414], ["Ga", 0.1062, 0.0982, 0.5284], ["O", 0.7428, 0.2537, 0.4977], ["O", 0.3397, 0.3868, 0.77], ["O", 0.263, 0.4997, 0.544], ["O", 0.0163, 0.335, 0.7884], ["O", 0.0783, 0.0854, 0.8182], ["O", 0.3208, 0.547, 0.833], ["O", 0.5948, 0.0344, 0.4712], ["Al", 0.2728, 0.8037, 0.7457], ["O", 0.9668, 0.8044, 0.6552], ["O", 0.3125, 0.3942, 0.9625], ["Al", 0.5929, 0.7161, 0.6373], ["O", 0.0646, 0.5827, 0.6564], ["O", 0.9116, 0.1981, 0.6475], ["O", 0.8218, 0.6847, 0.8694], ["Ga", 0.8928, 0.819, 0.5964], ["Al", 0.2769, 0.8402, 0.8451], ["Al", 0.9829, 0.2084, 0.8186], ["Ga", 0.2658, 0.6586, 0.5614], ["O", 0.8655, 0.6566, 0.5885], ["O", 0.6748, 0.0702, 0.7727], ["O", 0.8131, 0.2192, 0.9179], ["O", 0.5652, 0.7727, 0.5895], ["Ga", 0.424, 0.6522, 0.8032], ["Al", 0.0539, 0.1348, 0.6298], ["O", 0.6514, 0.3257, 0.6736], ["O", 0.9218, 0.838, 0.5405], ["O", 0.9461, 0.0972, 0.4991], ["Al", 0.6971, 0.9732, 0.6497], ["O", 0.2637, 0.9873, 0.8526], ["O", 0.4887, 0.0009, 0.5524], ["O", 0.85, 0.9162, 0.9753], ["O", 0.0239, 0.2447, 0.8692], ["Al", 0.8588, 0.8299, 0.8459], ["Al", 0.6494, 0.4832, 0.7869], ["O", 0.3449, 0.6422, 0.7521], ["O", 0.3155, 0.6573, 0.6149], ["O", 0.1737, 0.4428, 0.727], ["O", 0.156, 0.123, 0.4653], ["Ga", 0.8156, 0.6276, 0.526], ["O", 0.5217, 0.4469, 0.5025], ["Ga", 0.3725, 0.3992, 0.52], ["Al", 0.346, 0.768, 0.6485], ["Al", 0.3646, 0.3873, 0.8245], ["Ga", 0.5792, 0.4735, 0.686], ["O", 0.9156, 0.4393, 0.7133], ["O", 0.0354, 0.4536, 0.5756], ["O", 0.8852, 0.8957, 0.4581], ["Ga", 0.6418, 0.1844, 0.9171], ["O", 0.2478, 0.9378, 0.9573], ["O", 0.8615, 0.251, 0.5656], ["O", 0.1536, 0.9286, 0.7471], ["Al", 0.2138, 0.1325, 0.8481], ["O", 0.8158, 0.5231, 0.8042], ["O", 0.0749, 0.2658, 0.5283], ["O", 0.5505, 0.9857, 0.6728], ["Ga", 0.8533, 0.9584, 0.5087], ["O", 0.5665, 0.5842, 0.887], ["Al", 0.7991, 0.3832, 0.9264], ["Ga", 0.7066, 0.6497, 0.9121], ["O", 0.606, 0.7609, 0.9353], ["O", 0.745, 0.4905, 0.545], ["Ga", 0.055, 0.3824, 0.9002], ["Ga", 0.822, 0.3206, 0.6786], ["O", 0.4246, 0.4701, 0.6912], ["O", 0.4471, 0.1584, 0.6164], ["O", 0.6943, 0.1164, 0.6237], ["Al", 0.7543, 0.1991, 0.7683], ["O", 0.3412, 0.7993, 0.5435], ["Ga", 0.5902, 0.2391, 0.6255], ["Ga", 0.0191, 0.5956, 0.5993], ["O", 0.5896, 0.6368, 0.7974], ["Al", 0.8985, 0.5586, 0.8492], ["O", 0.0467, 0.5973, 0.8317], ["Al", 0.7603, 0.9364, 0.7573], ["Ga", 0.6741, 0.6974, 0.7516], ["Ga", 0.4785, 0.7226, 0.8975], ["O", 0.6185, 0.0897, 0.8729], ["O", 0.6356, 0.5665, 0.6412], ["O", 0.1122, 0.2738, 0.6154], ["O", 0.3837, 0.7438, 0.9436], ["O", 0.2109, 0.7393, 0.8826], ["O", 0.8282, 0.7616, 0.7435], ["O", 0.9041, 0.4503, 0.8889], ["Al", 0.4533, 0.8637, 0.5744], ["O", 0.3447, 0.3525, 0.4647], ["O", 0.1606, 0.1826, 0.743], ["O", 0.2452, 0.2694, 0.8222], ["Al", 0.5069, 0.878, 0.7114], ["O", 0.1668, 0.4859, 0.8964], ["O", 0.2702, 0.0633, 0.5421], ["O", 0.408, 0.3653, 0.8785], ["Al", 0.3518, 0.2973, 0.9236], ["O", 0.1121, 0.9254, 0.5045], ["O", 0.8232, 0.9511, 0.6147], ["O", 0.7558, 0.8993, 0.8135], ["O", 0.1705, 0.647, 0.978], ["O", 0.5331, 0.2084, 0.5344], ["Al", 0.4019, 0.1466, 0.5603], ["O", 0.4808, 0.2252, 0.9422], ["O", 0.4226, 0.7724, 0.8462], ["O", 0.4828, 0.7528, 0.6759], ["Al", 0.0445, 0.9656, 0.785], ["Al", 0.915, 0.2564, 0.5121], ["O", 0.9629, 0.6127, 0.4987], ["O", 0.2503, 0.183, 0.9028], ["Ga", 0.9556, 0.3322, 0.6027], ["Ga", 0.6368, 0.347, 0.5293], ["O", 0.7092, 0.803, 0.6561], ["O", 0.3734, 0.9045, 0.6213], ["O", 0.5376, 0.4206, 0.8199], ["Al", 0.328, 0.495, 0.7308], ["O", 0.9175, 0.0035, 0.7566], ["Ga", 0.0646, 0.7065, 0.7886], ["O", 0.3212, 0.2865, 0.5569], ["O", 0.7265, 0.7232, 0.4944], ["Ga", 0.0908, 0.7316, 0.6801], ["Al", 0.956, 0.1749, 0.9124], ["O", 0.7535, 0.5348, 0.9472], ["Ga", 0.1704, 0.3554, 0.5646], ["O", 0.1057, 0.7051, 0.5693]]}, "structure_after_r2scan": {"lattice_angstrom": [[11.336, 0.0, 0.0], [0.0, 11.336, 0.0], [0.0, 0.0, 32.183]], "sites_fractional": [["Ga", 0.0138, 0.0257, 0.4417], ["Ga", 0.2305, 0.2394, 0.4372], ["Ga", 0.9735, 0.5052, 0.4508], ["Ga", 0.2546, 0.7628, 0.4397], ["Ga", 0.4783, 0.9769, 0.4364], ["Ga", 0.7705, 0.2793, 0.44], ["Ga", 0.4657, 0.4497, 0.4432], ["Ga", 0.7683, 0.776, 0.4416], ["As", 0.1139, 0.3875, 0.4007], ["As", 0.3708, 0.1245, 0.3956], ["As", 0.1212, 0.8796, 0.3964], ["As", 0.3761, 0.618, 0.4019], ["As", 0.6215, 0.3753, 0.3978], ["As", 0.8733, 0.1323, 0.3968], ["As", 0.6207, 0.8668, 0.3953], ["As", 0.8721, 0.6285, 0.3986], ["Ga", 0.9999, 0.2558, 0.3535], ["Ga", 0.2481, 0.9989, 0.352], ["Ga", 0.0006, 0.7501, 0.3532], ["Ga", 0.2473, 0.4995, 0.3548], ["Ga", 0.4985, 0.2455, 0.3523], ["Ga", 0.7471, 0.9996, 0.3538], ["Ga", 0.4983, 0.7417, 0.3531], ["Ga", 0.7495, 0.5041, 0.3531], ["As", 0.125, 0.125, 0.3082], ["As", 0.375, 0.375, 0.3082], ["As", 0.125, 0.625, 0.3082], ["As", 0.375, 0.875, 0.3082], ["As", 0.625, 0.125, 0.3082], ["As", 0.875, 0.375, 0.3082], ["As", 0.625, 0.625, 0.3082], ["As", 0.875, 0.875, 0.3082], ["Ga", 0.0, 0.0, 0.2642], ["Ga", 0.25, 0.25, 0.2642], ["Ga", 0.0, 0.5, 0.2642], ["Ga", 0.25, 0.75, 0.2642], ["Ga", 0.5, 0.0, 0.2642], ["Ga", 0.75, 0.25, 0.2642], ["Ga", 0.5, 0.5, 0.2642], ["Ga", 0.75, 0.75, 0.2642], ["As", 0.125, 0.375, 0.2202], ["As", 0.375, 0.125, 0.2202], ["As", 0.125, 0.875, 0.2202], ["As", 0.375, 0.625, 0.2202], ["As", 0.625, 0.375, 0.2202], ["As", 0.875, 0.125, 0.2202], ["As", 0.625, 0.875, 0.2202], ["As", 0.875, 0.625, 0.2202], ["Ga", 0.0, 0.25, 0.1761], ["Ga", 0.25, 0.0, 0.1761], ["Ga", 0.0, 0.75, 0.1761], ["Ga", 0.25, 0.5, 0.1761], ["Ga", 0.5, 0.25, 0.1761], ["Ga", 0.75, 0.0, 0.1761], ["Ga", 0.5, 0.75, 0.1761], ["Ga", 0.75, 0.5, 0.1761], ["As", 0.125, 0.125, 0.1321], ["As", 0.375, 0.375, 0.1321], ["As", 0.125, 0.625, 0.1321], ["As", 0.375, 0.875, 0.1321], ["As", 0.625, 0.125, 0.1321], ["As", 0.875, 0.375, 0.1321], ["As", 0.625, 0.625, 0.1321], ["As", 0.875, 0.875, 0.1321], ["Ga", 0.9954, 0.0033, 0.0886], ["Ga", 0.2495, 0.2529, 0.0863], ["Ga", 0.0001, 0.5017, 0.0883], ["Ga", 0.2588, 0.7424, 0.0875], ["Ga", 0.5026, 0.9954, 0.0885], ["Ga", 0.7489, 0.2519, 0.087], ["Ga", 0.5011, 0.4985, 0.0864], ["Ga", 0.7453, 0.7545, 0.0856], ["As", 0.1264, 0.3864, 0.043], ["As", 0.3815, 0.1198, 0.045], ["As", 0.1157, 0.8606, 0.0496], ["As", 0.3862, 0.6225, 0.0382], ["As", 0.6177, 0.3689, 0.0402], ["As", 0.8786, 0.1323, 0.0435], ["As", 0.6165, 0.876, 0.0383], ["As", 0.8796, 0.6302, 0.0417], ["Ga", 0.9927, 0.2729, 0.0004], ["Ga", 0.2309, 0.9988, 0.0129], ["Ga", 0.0288, 0.7269, 0.9977], ["Ga", 0.2491, 0.5052, 0.9948], ["Ga", 0.5208, 0.2088, 0.9966], ["Ga", 0.7462, 0.0131, 0.0012], ["Ga", 0.4965, 0.7537, 0.9859], ["Ga", 0.7684, 0.4855, 0.0042], ["Ga", 0.8734, 0.4046, 0.7676], ["O", 0.6516, 0.537, 0.7312], ["Ga", 0.2707, 0.9201, 0.511], ["O", 0.2285, 0.7745, 0.6887], ["Al", 0.0418, 0.5078, 0.7049], ["Al", 0.5406, 0.4261, 0.8747], ["O", 0.0327, 0.2728, 0.9438], ["O", 0.7819, 0.9728, 0.6956], ["Al", 0.1835, 0.3108, 0.7662], ["O", 0.8383, 0.4234, 0.6316], ["O", 0.904, 0.3623, 0.4674], ["Al", 0.1798, 0.0568, 0.7132], ["O", 0.8587, 0.9203, 0.8849], ["O", 0.648, 0.3522, 0.9028], ["Ga", 0.7094, 0.0446, 0.8324], ["O", 0.1791, 0.7018, 0.4849], ["O", 0.8318, 0.2091, 0.7225], ["Ga", 0.8273, 0.8081, 0.688], ["Ga", 0.2061, 0.7721, 0.9401], ["Ga", 0.8244, 0.0958, 0.586], ["O", 0.3868, 0.8863, 0.7444], ["O", 0.3513, 0.8908, 0.4617], ["O", 0.2968, 0.0558, 0.6812], ["O", 0.7165, 0.3439, 0.771], ["Al", 0.4052, 0.0332, 0.6469], ["O", 0.9796, 0.8292, 0.811], ["O", 0.0471, 0.6529, 0.7327], ["Ga", 0.048, 0.7578, 0.5132], ["Ga", 0.7125, 0.4817, 0.6], ["Al", 0.9339, 0.9119, 0.9315], ["O", 0.0043, 0.0643, 0.5823], ["O", 0.0329, 0.7966, 0.9446], ["Al", 0.1824, 0.5895, 0.8602], ["O", 0.8567, 0.3681, 0.9791], ["O", 0.0226, 0.0393, 0.921], ["Ga", 0.1736, 0.0762, 0.9393], ["O", 0.6458, 0.1192, 0.9734], ["Ga", 0.911, 0.0771, 0.7038], ["O", 0.0537, 0.0546, 0.6771], ["O", 0.8266, 0.167, 0.8155], ["O", 0.6202, 0.8445, 0.7406], ["O", 0.609, 0.357, 0.5873], ["O", 0.2077, 0.7677, 0.7977], ["O", 0.1483, 0.1269, 0.9923], ["Al", 0.5941, 0.0682, 0.5212], ["O", 0.7365, 0.031, 0.5401], ["Ga", 0.097, 0.0933, 0.5259], ["O", 0.7346, 0.2556, 0.4961], ["O", 0.3302, 0.3856, 0.7696], ["O", 0.2523, 0.4989, 0.5426], ["O", 0.0081, 0.3307, 0.7876], ["O", 0.0704, 0.081, 0.8172], ["O", 0.3113, 0.5424, 0.8323], ["O", 0.59, 0.0316, 0.4703], ["Al", 0.2632, 0.8034, 0.7446], ["O", 0.9573, 0.8009, 0.6542], ["O", 0.3047, 0.3929, 0.9607], ["Al", 0.5836, 0.7133, 0.6363], ["O", 0.0538, 0.5783, 0.6553], ["O", 0.9016, 0.2, 0.6459], ["O", 0.8137, 0.6804, 0.8685], ["Ga", 0.8838, 0.8172, 0.5947], ["Al", 0.2691, 0.8357, 0.8442], ["Al", 0.9763, 0.2047, 0.8184], ["Ga", 0.2551, 0.6568, 0.5602], ["O", 0.8557, 0.655, 0.5874], ["O", 0.6676, 0.0647, 0.7725], ["O", 0.8072, 0.2156, 0.9179], ["O", 0.5561, 0.7683, 0.5883], ["Ga", 0.4161, 0.6459, 0.8029], ["Al", 0.0434, 0.1341, 0.6292], ["O", 0.6426, 0.3235, 0.6724], ["O", 0.9106, 0.8363, 0.5389], ["O", 0.9368, 0.0965, 0.4972], ["Al", 0.6871, 0.9717, 0.6487], ["O", 0.2582, 0.9833, 0.8503], ["O", 0.4802, 0.9975, 0.5512], ["O", 0.8415, 0.9175, 0.973], ["O", 0.0167, 0.241, 0.8688], ["Al", 0.8507, 0.8245, 0.8453], ["Al", 0.6421, 0.4789, 0.7867], ["O", 0.3382, 0.6407, 0.7514], ["O", 0.3018, 0.6551, 0.6141], ["O", 0.1652, 0.4402, 0.7259], ["O", 0.1439, 0.1193, 0.4626], ["Ga", 0.807, 0.6276, 0.5241], ["O", 0.5127, 0.4444, 0.5016], ["Ga", 0.3621, 0.3989, 0.5186], ["Al", 0.3356, 0.7649, 0.6476], ["Al", 0.3557, 0.3828, 0.8241], ["Ga", 0.5715, 0.4709, 0.6851], ["O", 0.9067, 0.4345, 0.7126], ["O", 0.0246, 0.451, 0.574], ["O", 0.878, 0.898, 0.4558], ["Ga", 0.6355, 0.1806, 0.9173], ["O", 0.2429, 0.9325, 0.9561], ["O", 0.8523, 0.2497, 0.564], ["O", 0.1434, 0.927, 0.7456], ["Al", 0.2067, 0.128, 0.8475], ["O", 0.8079, 0.5196, 0.8035], ["O", 0.0673, 0.2622, 0.5268], ["O", 0.5398, 0.9838, 0.6717], ["Ga", 0.8448, 0.9577, 0.5068], ["O", 0.5594, 0.5794, 0.8856], ["Al", 0.7915, 0.3796, 0.9264], ["Ga", 0.6985, 0.6452, 0.912], ["O", 0.5984, 0.7577, 0.9339], ["O", 0.7353, 0.4914, 0.5434], ["Ga", 0.0469, 0.3785, 0.9004], ["Ga", 0.8125, 0.3184, 0.6774], ["O", 0.4173, 0.4668, 0.691], ["O", 0.4392, 0.1559, 0.6148], ["O", 0.6851, 0.114, 0.6224], ["Al", 0.7455, 0.1941, 0.7681], ["O", 0.3335, 0.7959, 0.5426], ["Ga", 0.5819, 0.2372, 0.6241], ["Ga", 0.0084, 0.5925, 0.598], ["O", 0.5813, 0.6318, 0.7961], ["Al", 0.8909, 0.5541, 0.8488], ["O", 0.039, 0.5924, 0.8307], ["Al", 0.7507, 0.9306, 0.757], ["Ga", 0.6654, 0.6929, 0.7508], ["Ga", 0.4705, 0.7168, 0.8968], ["O", 0.6132, 0.0888, 0.872], ["O", 0.6254, 0.5639, 0.6398], ["O", 0.1024, 0.2721, 0.6142], ["O", 0.3763, 0.7372, 0.9426], ["O", 0.2026, 0.7353, 0.8813], ["O", 0.8179, 0.7603, 0.742], ["O", 0.8959, 0.446, 0.8882], ["Al", 0.4454, 0.8604, 0.5732], ["O", 0.3361, 0.3529, 0.4632], ["O", 0.1535, 0.1813, 0.7415], ["O", 0.2372, 0.2644, 0.821], ["Al", 0.4987, 0.8745, 0.7099], ["O", 0.1583, 0.4816, 0.8956], ["O", 0.2637, 0.0648, 0.5401], ["O", 0.4, 0.3601, 0.8776], ["Al", 0.3444, 0.2926, 0.9231], ["O", 0.1072, 0.9216, 0.5077], ["O", 0.8117, 0.9471, 0.6134], ["O", 0.7472, 0.8927, 0.8128], ["O", 0.1637, 0.6433, 0.9768], ["O", 0.525, 0.2054, 0.533], ["Al", 0.3934, 0.1462, 0.5589], ["O", 0.4741, 0.2218, 0.9416], ["O", 0.4142, 0.7665, 0.8451], ["O", 0.4728, 0.7497, 0.6746], ["Al", 0.0357, 0.9612, 0.7843], ["Al", 0.907, 0.2548, 0.5107], ["O", 0.9543, 0.6132, 0.4973], ["O", 0.2439, 0.1782, 0.9016], ["Ga", 0.9449, 0.3304, 0.6016], ["Ga", 0.6275, 0.345, 0.5279], ["O", 0.6975, 0.8012, 0.6555], ["O", 0.3653, 0.9006, 0.6201], ["O", 0.5292, 0.4172, 0.8192], ["Al", 0.319, 0.493, 0.7302], ["O", 0.9079, 0.9974, 0.756], ["Ga", 0.057, 0.7018, 0.7879], ["O", 0.3129, 0.2861, 0.5557], ["O", 0.719, 0.7233, 0.4922], ["Ga", 0.0805, 0.7268, 0.679], ["Al", 0.9501, 0.1713, 0.9126], ["O", 0.745, 0.5306, 0.9468], ["Ga", 0.1607, 0.3521, 0.5636], ["O", 0.0951, 0.7028, 0.5685]]}, "definitions": "The barrier for holes is the channel's valence edge less the insulator's, and that for electrons is the insulator's conduction edge less the channel's. By our own rule, the glass's valence edge passes over one filled level for every 20 anions, which in oxides usually puts it 0.2 to 0.7 eV under the highest, and with nitrogen can put it further. Its conduction edge passes over up to as many empty levels that are spread over fewer than ten atoms.", "run_times": ["r²SCAN and HSE06 on the channel's crystal in our DFT code (8 atoms): 46 s on 16 vCPUs (Intel Xeon).", "melt, quench and vibrations of the glass with PET-MAD, 6 runs (125 atoms): 2,563 to 3,198 s each on 4 vCPUs (AMD EPYC).", "r²SCAN relaxation of the glass in our DFT code, 6 runs (125 atoms): 83 to 258 s each on 16 vCPUs (AMD EPYC).", "levels of the glass in our DFT code, once with HSE06 and twice with dielectric-dependent PBE0, 6 runs (125 atoms): 264 to 330 s each on 16 vCPUs (AMD EPYC).", "melt and quench of the insulator on the channel with PET-MAD, 10 runs (255 atoms): 643 to 1,716 s each on 16 vCPUs (AMD EPYC, Intel Xeon).", "r²SCAN relaxation of the stack in our DFT code, 10 runs (255 atoms): 198 to 668 s each on 16 vCPUs (AMD EPYC, Intel Xeon)."]}